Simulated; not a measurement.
{"formula": "TiSiO4", "space_group": "F-43m", "property": "point defect", "of": {"defect": "Al on Ti's site"}, "method": {"name": "DD-RSH-CAM supercell at one k-point, with the atoms held where r²SCAN left them after a search in PBEsol, and corrected for its size", "program": "VASP 6.6.1, with our DFT code for the band gap and the permittivities, and pydefect 0.10.1 for the correction", "known_error": "Four deep acceptors' levels were 0.4 to 1.2 eV deeper than measured."}, "notes": ["Charges from +1 to −1 were calculated, in a supercell of 48 atoms whose images lie 11.2 Å apart. There, at one mean-value k-point, away from Γ, VASP relaxed nine defect structures with PBEsol, and then, with r²SCAN, the best at each charge that the defect held. A relaxation stops, often at its first step in the second functional, once it is predicted to gain under 4 meV more in the first or 8 meV in the second, and that gain is counted. One that runs out of steps may have up to 50 meV left. The size correction (after Kumagai and Oba) uses a static permittivity of 4.7.", "VASP then ran DD-RSH-CAM on three of the defect's structures and on the perfect cell, with the atoms held. Those are the states that were stable in r²SCAN or might become so, and the hybrid hasn't tested any other charge. The valence-band top is the perfect cell's highest level, moved by r²SCAN's step from its k-point to the true top, and the gap of 9.5 eV is DD-RSH-CAM's by our DFT code. DD-RSH-CAM's share of exact exchange falls from 100% at short range to 41% at long range, which is the inverse of the crystal's electronic permittivity, and is half way between at 0.4 Å. Where a band edge is made of d levels whose shell isn't full, DD-RSH-CAM's gap can be far too wide: by 1 to 3 eV in the monoxides from MnO to NiO (Liu et al., 2020, J. Phys.: Condens. Matter 32, 015502). In our tests it is 0.7 eV too wide in TiO₂, whose shell is empty, and in LiCoO₂, whose cobalt has no moment, it is 6.5 eV where HSE06 gives 4.2.", "Only the nearest neighbours are listed, so longer bonds may be left out.", "The remaining notes are on the crystal's structure and ground state.", "In a wide-gap oxide of Ti, V, Nb, Ta, Mo or W, the gap in r²SCAN is typically 0 to 15% below the measured edge of absorption, by our tests."], "caution": "Some of these results are doubtful; see the notes after them.", "values": {"host_band_gap_eV": 9.48, "stable_charges": [0, -1], "further_charges_may_be_stable": true, "transition_levels": [{"charges": "0/-1", "above_valence_band_eV": 3.47, "below_conduction_band_eV": 6.01}]}, "structure": {"cell": {"a": 7.89}, "sites": [["Ti", "4a", 0, 0, 0], ["Si", "4c", 0.25, 0.25, 0.25], ["O", "16e", 0.1316, 0.1316, 0.1316]], "relaxed_in": "r²SCAN", "starting_structure": "a calculated one from the Alexandria database"}, "ground_state": {"method": "r²SCAN", "program": "our DFT code", "energy_above_hull_meV_per_atom": 85, "magnetic_order": "none"}, "notes_on_the_results": {"notes": ["As the Fermi level rises through the gap, the defect's charge goes from 0 to −1. (0/−1) lies 3.47 eV above the valence-band top and 6.01 eV below the conduction-band bottom. No positive state was found to be stable in the gap (but no starting structure put a second hole into the first one's distortion).", "Counting from the valence-band top, the study from r²SCAN's energies, in HSE06's gap of 5.9 eV, has (0/−1) at 2.13 eV. That puts (0/−1) 3.73 eV below HSE06's conduction-band bottom. That study's energy at a charge of 0 isn't plain r²SCAN's, whose self-interaction tends to spread a carrier. The trapped hole's energy is taken from its orbital, as calculated in the same structure without that carrier.", "At a charge of −1, it has 4 O at 1.75 Å, where Ti had 4 O at 1.80 Å. At a charge of 0, with one unpaired electron and 88% of the atoms' spin on one O, it has 4 O at 1.71 to 1.87 Å, where Ti had 4 O at 1.80 Å.", "At a charge of 0, DD-RSH-CAM leaves a force of 1.9 eV/Å, net of any in the perfect cell, on an atom, so that state might gain up to some tenths of an eV by relaxing. With self-interaction taken out, the study in r²SCAN traps a hole 2.13 eV from the valence-band top, at a charge of 0. Methods can differ by half an eV or more on such a carrier, even on one structure."]}, "run_times": {"this_property": ["Our DFT code, r²SCAN DFPT permittivity and Born charges with their ground state (6 atoms, 4×4×4 k-mesh, further k-points of its own for the field's response): 7 s on 4 vCPUs (Intel Xeon Platinum 8488C).", "Our DFT code, RPA@r²SCAN dielectric matrix at one q-point with its ground state (6 atoms, 4 k-points, 1,102 empty bands, 150 eV screening cutoff): 9 s on 16 vCPUs (AMD EPYC).", "Our DFT code, DD-RSH-CAM single point (6 atoms, 4×4×4 k-mesh): 11 s on 16 vCPUs (AMD EPYC).", "Our DFT code, r²SCAN single point (6 atoms, 4×4×4 k-mesh): 4 s on 4 vCPUs (AMD EPYC).", "Our DFT code, HSE06 single point (6 atoms, 4×4×4 k-mesh): 13 s on 16 vCPUs (AMD EPYC).", "Our DFT code, r²SCAN single point with band energies (6 atoms, 6×6×6 k-mesh, bands at 4 k-points): 5 s on 4 vCPUs (AMD EPYC).", "Our DFT code, r²SCAN DFPT Γ-point phonons, permittivity and Born charges with their ground state (6 atoms, 4×4×4 k-mesh, further k-points of its own for the field's response): 20 s on 4 vCPUs (AMD EPYC).", "pydefect, finite-size charge corrections, 15 runs: 2 to 3 s each on 4 vCPUs (AMD EPYC), summing to 33 s.", "Its runs, timed or not, include those on the perfect crystal, and the semilocal search for the defect's structures."]}}